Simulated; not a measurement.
{"material": "amorphous SiO₂/largely crystalline HfO₂ with an oxide layer of 75% La and 25% Li", "family": "dipole layers between amorphous silica and largely crystalline hafnia", "design": {"dopant": "La", "codopant": "Li", "share": 25}, "added_cations_1e14_per_cm2": {"La": 5.44, "Li": 1.81}, "method": "Learned potentials made this structure. NEP89 quenched the two films, and PET-MAD relaxed them, and then, with every mass set to 25 u, melted the middle of the stack at 5000 K, held it at 3200 K for 4.5 ps, cooled it to 1400 K in 9 ps and then to 100 K, and relaxed it. r²SCAN at 500 eV (PAW, Γ point, dipole correction) then relaxed it for up to 12 steps, towards 0.12 eV/Å. Atoms tagged 0 stayed where the potentials put them, and those tagged 2 moved as one body. The undoped stacks' and crystalline oxides' values were calculated beforehand in the DFT code, with the same PAW files. A threshold shift is the vacuum step of a blank, which is the same stack with a layer of HfO₂, less this stack's.", "check_against_measurements": "This method missed its check: for six elements, differences between mean shifts were 0.32 V off, where 0.25 was allowed and predicting no change gives 0.44. That supports a large change's direction, and not its size. The other quantities are unchecked. No measured shift was compared for Li.", "limits": "There is no silicon channel, gate metal or fixed charge, and the layer was put at the interface by hand. The potentials have no explicit long-range electrostatics. PET-MAD's energies favour large dipoles more than r²SCAN's do, so it probably exaggerates differences between layers. The slab's free faces can set its gap. The melt's height is fixed by an assumed volume for each oxide, which the added thickness mostly repeats.", "note": "This is one small glass. Its step scatters from glass to glass by 0.6 to 1.2 V, depending on the layer, so only the mean of many is a prediction. A state's shares are as the DFT code divides it among the atoms, and another division would give other shares.", "zero_of_the_shifts": "The blank only adds HfO₂ to HfO₂, which should shift nothing, yet its vacuum step lies 0.26 ± 0.05 V from that of the stack with no layer, for an unknown cause. So the zero of these shifts is unsure by about that much, and those from the blank were mostly more negative than the measured ones.", "threshold_shift_of_all_cells_V": {"mean": -0.738, "standard_error": 0.068, "cells": 127, "mean_from_the_stack_with_no_layer": -0.471}, "r2SCAN": {"vacuum_step_hafnia_less_silica_eV": 0.172, "slab_gap_eV": 3.907, "highest_filled_state_shares": {"O": 0.93, "Si": 0.0, "Hf": 0.04, "La": 0.02, "Li": 0.01}, "lowest_empty_state_shares": {"O": 0.57, "Si": 0.13, "Hf": 0.03, "La": 0.26, "Li": 0.01}, "threshold_shift_V": -2.001, "largest_force_left_eV_per_angstrom": 0.445, "dopants": {"La": {"effective_coordination_number": 5.32, "oxygen_bond_angstrom": 2.427, "share_of_its_oxygens_on_Si": 0.4, "share_of_its_oxygens_on_Hf": 0.8}, "Li": {"effective_coordination_number": 2.67, "oxygen_bond_angstrom": 1.931, "share_of_its_oxygens_on_Si": 0.5, "share_of_its_oxygens_on_Hf": 0.5}}, "Si_O_Si_bridges": 42, "oxygens_on_one_Si": 12, "O_O_bonds": 0}, "structure_from_the_learned_potentials": {"cell_angstrom": [10.5, 10.5, 29.0], "elements": "O O Si O O Si O O O O Si Si O Si O O Si Si Si O Si O O O Si Si O O O O Si Si O O O O Si O O O O O Si O Si Si O Si O O O O Si O O O O O O O O Si O Si Si Si O O Si O O O O O Hf O O O O O O Hf Hf Hf Hf O Hf Hf O O O O O O O Hf O Hf O O O O O O Hf O Hf Hf O O Hf O Hf O O O O O Hf Hf Hf O O Hf O O O Hf O O O Hf Hf O O Hf O O O O Hf Hf O O O La O O La O O O La Li O O O La Li La O La", "tags": "100111001101111001110010100101000110100000010100001100010110011111110101211221212111122111112222212112211222112221221111111122221112212212112222111111111111111111", "positions_angstrom": [[10.232, 5.053, 11.195], [4.109, 6.675, 7.402], [1.584, 4.051, 7.925], [10.481, 9.278, 9.986], [2.887, 9.677, 9.946], [1.332, 5.235, 10.877], [2.352, 7.379, 5.648], [8.678, 5.124, 7.542], [3.644, 1.707, 10.197], [8.852, 3.374, 9.63], [1.629, 8.667, 6.369], [8.9, 4.13, 11.05], [4.196, 0.307, 14.102], [1.355, 9.507, 9.218], [5.783, 9.242, 16.465], [1.655, 8.47, 7.995], [7.398, 9.168, 8.458], [5.702, 0.379, 13.461], [9.142, 9.468, 10.93], [5.483, 0.707, 11.8], [3.836, 0.393, 6.227], [2.869, 3.189, 7.457], [9.331, 5.522, 14.605], [0.127, 3.354, 7.761], [3.856, 4.519, 12.344], [7.943, 5.652, 6.178], [7.91, 9.407, 5.358], [9.23, 0.342, 11.828], [6.96, 10.434, 7.538], [1.103, 8.974, 12.439], [5.672, 6.67, 7.821], [6.789, 10.482, 5.917], [5.194, 10.15, 5.677], [6.582, 5.326, 14.513], [6.295, 9.348, 13.696], [5.534, 3.272, 6.583], [2.032, 7.655, 12.435], [0.074, 8.82, 5.881], [6.182, 8.06, 8.517], [6.534, 6.389, 6.49], [7.602, 4.289, 5.306], [2.514, 9.981, 5.975], [3.943, 3.288, 6.227], [1.472, 0.605, 8.729], [9.007, 8.393, 6.084], [5.082, 5.006, 15.06], [3.984, 0.674, 7.832], [2.973, 6.073, 6.396], [8.116, 2.613, 7.208], [3.692, 1.853, 5.473], [2.277, 4.515, 11.994], [1.706, 4.492, 9.497], [9.042, 3.619, 8.056], [3.614, 4.779, 5.573], [7.008, 1.477, 5.273], [4.826, 5.262, 11.247], [8.846, 6.849, 5.531], [1.703, 6.811, 11.038], [7.495, 5.004, 11.055], [8.65, 8.45, 7.682], [5.913, 5.393, 8.79], [3.06, 0.66, 9.145], [8.86, 8.219, 11.884], [9.663, 1.644, 12.777], [4.888, 2.083, 11.162], [6.041, 4.713, 10.293], [3.573, 8.082, 12.631], [5.869, 3.075, 10.297], [7.038, 2.917, 6.042], [7.869, 9.646, 9.908], [1.665, 5.462, 7.147], [1.605, 6.779, 13.737], [0.407, 6.033, 23.721], [8.987, 3.025, 12.242], [2.68, 4.392, 19.605], [8.047, 7.774, 21.712], [5.327, 0.779, 21.907], [7.389, 9.84, 18.891], [8.092, 2.522, 23.667], [1.456, 6.342, 19.545], [0.402, 2.533, 23.726], [5.472, 9.41, 18.427], [2.779, 7.854, 19.631], [10.423, 5.679, 18.325], [5.052, 6.089, 18.069], [0.4, 9.536, 23.727], [6.8, 4.274, 23.294], [8.204, 7.956, 19.531], [4.99, 3.535, 15.754], [4.714, 0.774, 18.202], [9.32, 7.52, 17.963], [4.041, 6.066, 19.989], [8.048, 4.272, 21.709], [8.092, 9.519, 23.673], [5.327, 4.279, 21.904], [1.55, 7.784, 23.298], [0.077, 0.781, 21.91], [2.654, 0.778, 19.235], [2.797, 7.79, 21.711], [0.713, 1.173, 19.351], [9.516, 0.376, 17.381], [8.047, 0.771, 21.714], [5.327, 7.782, 21.906], [9.464, 8.958, 14.866], [5.357, 2.713, 18.086], [0.075, 7.784, 21.912], [4.212, 2.53, 22.193], [6.798, 7.774, 23.297], [6.345, 7.44, 18.96], [4.313, 2.954, 12.41], [1.548, 0.784, 23.302], [8.097, 6.018, 23.667], [9.463, 2.528, 22.196], [3.555, 2.55, 19.939], [5.651, 2.527, 23.721], [2.843, 9.535, 23.672], [4.004, 5.11, 13.825], [3.956, 4.346, 18.063], [7.909, 4.086, 19.5], [0.747, 5.486, 14.96], [0.37, 10.076, 13.864], [6.607, 1.466, 14.194], [4.702, 6.264, 16.031], [9.261, 0.698, 19.321], [2.798, 4.282, 21.708], [2.848, 6.034, 23.662], [2.845, 2.537, 23.67], [9.465, 6.028, 22.195], [1.069, 4.017, 18.608], [1.753, 9.912, 15.214], [9.005, 5.931, 19.979], [9.461, 9.531, 22.199], [6.796, 0.774, 23.299], [7.02, 2.088, 17.078], [5.654, 6.028, 23.718], [4.215, 6.031, 22.19], [9.573, 9.388, 20.12], [0.077, 4.279, 21.91], [9.109, 2.588, 20.032], [1.784, 9.344, 18.823], [1.552, 4.281, 23.296], [4.21, 9.531, 22.197], [5.65, 9.527, 23.725], [2.798, 0.788, 21.715], [9.072, 4.289, 17.736], [7.656, 0.111, 15.861], [1.319, 3.664, 15.194], [0.773, 1.41, 12.913], [7.859, 3.71, 15.701], [4.069, 9.52, 20.065], [6.562, 4.763, 17.945], [9.274, 1.227, 14.303], [4.09, 8.601, 14.974], [0.743, 2.381, 17.822], [6.354, 2.881, 19.728], [0.875, 6.432, 16.679], [3.936, 7.886, 17.951], [2.891, 2.052, 15.249], [4.155, 9.315, 11.391], [8.057, 7.339, 13.738], [2.399, 1.528, 17.356], [0.402, 8.986, 17.039]]}, "structure_after_r2SCAN": {"cell_angstrom": [10.5, 10.5, 29.0], "elements": "O O Si O O Si O O O O Si Si O Si O O Si Si Si O Si O O O Si Si O O O O Si Si O O O O Si O O O O O Si O Si Si O Si O O O O Si O O O O O O O O Si O Si Si Si O O Si O O O O O Hf O O O O O O Hf Hf Hf Hf O Hf Hf O O O O O O O Hf O Hf O O O O O O Hf O Hf Hf O O Hf O Hf O O O O O Hf Hf Hf O O Hf O O O Hf O O O Hf Hf O O Hf O O O O Hf Hf O O O La O O La O O O La Li O O O La Li La O La", "tags": "100111001101111001110010100101000110100000010100001100010110011111110101211221212111122111112222212112211222112221221111111122221112212212112222111111111111111111", "positions_angstrom": [[10.145, 5.244, 11.011], [4.109, 6.675, 7.402], [1.584, 4.051, 7.925], [10.412, 9.321, 9.829], [2.846, 9.758, 9.917], [1.262, 5.349, 10.781], [2.352, 7.379, 5.648], [8.678, 5.124, 7.542], [3.512, 1.848, 10.101], [8.799, 3.422, 9.623], [1.629, 8.667, 6.369], [8.857, 4.257, 11.002], [3.988, 0.437, 13.923], [1.337, 9.55, 9.172], [5.5, 9.576, 16.286], [1.655, 8.47, 7.995], [7.398, 9.168, 8.458], [5.524, 0.505, 13.368], [9.178, 9.715, 10.828], [5.328, 0.779, 11.689], [3.836, 0.393, 6.227], [2.869, 3.189, 7.457], [9.079, 5.798, 14.443], [0.127, 3.354, 7.761], [3.703, 4.598, 12.274], [7.943, 5.652, 6.178], [7.91, 9.407, 5.358], [9.356, 0.724, 11.391], [6.96, 10.434, 7.538], [1.197, 9.171, 12.179], [5.672, 6.67, 7.821], [6.789, 10.482, 5.917], [5.194, 10.15, 5.677], [6.309, 5.661, 14.373], [6.137, 9.493, 13.573], [5.534, 3.272, 6.583], [1.984, 7.771, 12.282], [0.074, 8.82, 5.881], [6.182, 8.06, 8.517], [6.534, 6.389, 6.49], [7.602, 4.289, 5.306], [2.514, 9.981, 5.975], [3.943, 3.288, 6.227], [1.44, 0.63, 8.623], [9.007, 8.393, 6.084], [4.847, 5.257, 14.962], [3.984, 0.674, 7.832], [2.973, 6.073, 6.396], [8.116, 2.613, 7.208], [3.692, 1.853, 5.473], [2.125, 4.601, 11.929], [1.694, 4.518, 9.47], [9.042, 3.619, 8.056], [3.614, 4.779, 5.573], [7.008, 1.477, 5.273], [4.722, 5.314, 11.199], [8.846, 6.849, 5.531], [1.698, 6.908, 10.877], [7.422, 5.072, 11.04], [8.65, 8.45, 7.682], [5.913, 5.393, 8.79], [3.004, 0.721, 9.102], [9.053, 8.733, 12.099], [9.684, 1.781, 12.626], [4.749, 2.172, 11.099], [5.97, 4.752, 10.3], [3.533, 8.086, 12.572], [5.794, 3.124, 10.279], [7.038, 2.917, 6.042], [7.821, 9.624, 9.922], [1.665, 5.462, 7.147], [1.376, 6.957, 13.55], [0.065, 6.42, 23.521], [9.047, 3.226, 12.237], [2.406, 4.751, 19.406], [7.706, 8.161, 21.512], [4.985, 1.166, 21.707], [7.128, 10.189, 18.569], [7.75, 2.909, 23.467], [1.161, 6.723, 19.367], [0.06, 2.92, 23.526], [5.197, 9.767, 18.246], [2.502, 8.215, 19.446], [10.157, 6.044, 18.165], [4.789, 6.446, 17.908], [0.058, 9.922, 23.528], [6.458, 4.66, 23.094], [7.918, 8.333, 19.326], [4.882, 3.816, 15.695], [4.436, 1.139, 18.032], [9.036, 7.863, 17.768], [3.75, 6.442, 19.795], [7.706, 4.658, 21.509], [7.75, 9.906, 23.473], [4.985, 4.665, 21.704], [1.208, 8.171, 23.098], [-0.265, 1.168, 21.71], [2.394, 1.127, 19.032], [2.456, 8.177, 21.512], [0.469, 1.616, 19.139], [9.334, 0.756, 17.162], [7.706, 1.157, 21.514], [4.985, 8.168, 21.706], [9.228, 9.032, 14.838], [5.067, 3.056, 17.812], [-0.267, 8.17, 21.712], [3.87, 2.916, 21.993], [6.456, 8.161, 23.097], [6.035, 7.832, 18.824], [4.146, 3.032, 12.336], [1.206, 1.17, 23.102], [7.755, 6.405, 23.467], [9.121, 2.915, 21.996], [3.222, 2.908, 19.738], [5.309, 2.914, 23.521], [2.501, 9.922, 23.472], [3.759, 5.19, 13.75], [3.705, 4.716, 17.889], [7.602, 4.469, 19.318], [0.482, 5.726, 14.827], [0.051, 9.965, 13.602], [6.39, 1.635, 14.075], [4.395, 6.532, 15.868], [9.067, 1.111, 19.098], [2.456, 4.668, 21.508], [2.506, 6.42, 23.462], [2.503, 2.923, 23.47], [9.123, 6.414, 21.995], [0.826, 4.391, 18.375], [1.45, 9.99, 14.97], [8.703, 6.316, 19.787], [9.119, 9.917, 21.999], [6.454, 1.16, 23.099], [6.831, 2.403, 16.995], [5.312, 6.414, 23.518], [3.873, 6.417, 21.99], [9.251, 9.788, 19.91], [-0.265, 4.665, 21.71], [8.773, 2.963, 19.837], [1.476, 9.714, 18.715], [1.21, 4.668, 23.096], [3.868, 9.918, 21.997], [5.308, 9.913, 23.525], [2.456, 1.174, 21.515], [8.833, 4.63, 17.584], [7.435, 0.387, 15.796], [0.918, 3.876, 15.105], [0.758, 1.514, 12.93], [7.613, 4.101, 15.654], [3.783, 9.886, 19.861], [6.352, 5.219, 17.666], [9.097, 1.098, 13.965], [3.784, 8.787, 14.942], [0.56, 2.793, 17.487], [5.976, 3.398, 19.488], [0.619, 6.736, 16.495], [3.635, 8.241, 17.719], [2.362, 2.075, 14.876], [4.02, 9.508, 11.495], [7.74, 7.593, 13.689], [2.107, 1.708, 17.068], [0.16, 9.314, 16.901]]}, "run_times": ["melt and quench of 2 cells with the learned potential PET-MAD, 64 runs (162 atoms): 2,010 to 5,324 s each on 4 vCPUs (AMD EPYC, Intel Xeon).", "r²SCAN relaxation, 127 runs (162 atoms): 122 to 1,111 s each on 16 vCPUs (AMD EPYC, Intel Xeon).", "HSE06 single point, 4 runs (162 atoms): 418 to 564 s each on 16 vCPUs (AMD EPYC)."]}